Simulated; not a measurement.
{"formula": "Cu9Zn2Ga", "space_group": "P4/mmm", "property": "electric field gradients and quadrupole couplings", "method": {"name": "r²SCAN", "program": "dft", "known_error": "In our tests on 74 crystals, 83 quadrupole couplings of various elements lay typically 10% from the measured ones, and within 25% four times in five, though small ones can be far off."}, "notes": ["The gradients are for atoms at rest. Vzz is the tensor's principal value of largest size. A coupling is the size of eQVzz/h, for the isotope's tabulated quadrupole moment Q (Stone, IAEA, INDC(NDS)-0833, 2021). A site's number counts its element's sites in the structure's order."], "caution": "Some of these results are doubtful; see the notes after them.", "values": {"sites": {"Cu1": {"Vzz_1e21_V_per_m2": -2.89, "asymmetry": 0.0, "Vzz_axis": "along c", "isotope": "63Cu", "quadrupole_coupling_size_MHz": 15.4, "highest_NQR_line_MHz": 7.7}, "Cu2": {"Vzz_1e21_V_per_m2": -2.05, "asymmetry": 0.01, "Vzz_axis": "at right angles to c", "isotope": "63Cu", "quadrupole_coupling_size_MHz": 10.9, "highest_NQR_line_MHz": 5.45}, "Cu3": {"Vzz_1e21_V_per_m2": -1.84, "asymmetry": 0.0, "Vzz_axis": "along c", "isotope": "63Cu", "quadrupole_coupling_size_MHz": 9.81, "highest_NQR_line_MHz": 4.91}, "Cu4": {"Vzz_1e21_V_per_m2": -2.44, "asymmetry": 0.03, "Vzz_axis": "at right angles to c", "isotope": "63Cu", "quadrupole_coupling_size_MHz": 13.0, "highest_NQR_line_MHz": 6.49}, "Zn": {"Vzz_1e21_V_per_m2": 0.3, "asymmetry": 0.0, "isotope": "67Zn", "quadrupole_coupling_size_MHz": 0.875, "highest_NQR_line_MHz": 0.262}, "Ga": {"Vzz_1e21_V_per_m2": null}}}, "structure": {"cell": {"a": 3.645, "c": 10.83}, "sites": [["Cu", "1a", 0, 0, 0], ["Cu", "2e", 0, 0.5, 0.5], ["Cu", "2g", 0, 0, 0.334], ["Cu", "4i", 0, 0.5, 0.1676], ["Zn", "2h", 0.5, 0.5, 0.3345], ["Ga", "1c", 0.5, 0.5, 0]], "relaxed_in": "r²SCAN", "starting_structure": "a calculated one from the Alexandria database"}, "ground_state": {"method": "r²SCAN", "program": "dft", "energy_above_hull_meV_per_atom": 5, "magnetic_order": "none"}, "notes_on_the_results": {"notes": ["In 10²¹ V/m², Vzz comes out as −0.32 (asymmetry 0.00) at Ga. That isn't given as a value, since it changes much with the k-points.", "At Cu2, a coarser mesh of k-points changes the gradient by 6%.", "By Löwdin's projections, Cu1's d orbitals hold 9.75 electrons, and dxy + dx²−y² − (dxz + dyz)/2 − dz² is −0.04, with z along the axis of Vzz; Cu2's d orbitals hold 9.81 electrons, and dxy + dx²−y² − (dxz + dyz)/2 − dz² is 0.00, with z along the axis of Vzz; Cu4's d orbitals hold 9.78 electrons, and dxy + dx²−y² − (dxz + dyz)/2 − dz² is −0.02, with z along the axis of Vzz. These counts move charge from anions to cations, so they compare only between sites with like neighbours, and to about 0.03 electron. A positive imbalance makes Vzz more positive, but uneven p orbitals, which aren't counted, often outweigh it.", "At Zn, a coarser mesh of k-points may change the gradient by up to a quarter, or by 0.04 × 10²¹ V/m² where it is small."]}, "run_times": {"this_property": ["r²SCAN single point with electric field gradients (12 atoms, 1,296 k-points): 21 s on 16 vCPUs (AMD EPYC).", "r²SCAN single point with electric field gradients (12 atoms, 588 k-points): 42 s on 4 vCPUs (AMD EPYC).", "r²SCAN single point (12 atoms, 588 k-points): 54 s on 4 vCPUs (AMD EPYC).", "Together these used 12 vCPU-minutes."]}}